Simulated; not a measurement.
{"series": "Core levels of the products of the adsorption of HNMe2 on the metals, nitrides and oxides that meet in selective deposition", "what_changes": "the surface", "about": "These values are gathered from the members' own records, and the series may have further members that aren't given here. A pair of members is compared in the methods that have both. The methods disagree on it if two put it in opposite orders, each by more than any stated margin, and it's otherwise too close to tell if one is within that margin. Signs are counted likewise. A percentage is null where the mean size is within the margin. Agreement between methods doesn't show that they're right.", "quantities": [{"quantity": "shift from free HNMe2's N bonded to H and 2 C, in eV", "methods_and_checks": ["Plane-wave PAW DFT in VASP 6.6.1, as the difference of total energies with and without a core hole, corrected on a surface for the hole's periodic images. Each functional takes the same structure, which r²SCAN+rVV10 in our DFT code relaxed, mostly from a learned potential's proposal. Each element's binding energies are tied to one measured line, so the functionals' agreement on their size shows little, and it's their changes between members that test them. The runs have a frozen core, and on our test molecules r²SCAN's 2p shifts of Al, Si, P and S were on average 6 to 7% larger than all-electron PySCF's, by up to 0.6 eV, and some metals' were off by as large a share or more. A small shift whose initial- and final-state parts nearly cancel can be off by a larger one. A member with unlike atoms of an element gives the sort that its note names. Unless the quantity names an element, that atom can be of another element from one member to the next, as the one that binds comes first. Outside metals each face has its own zero, its vacuum level, so a change of binding energy between faces includes that of their potentials, and spectra wouldn't show it as it stands. Members can differ in their site and coverage, and their own records have the known errors."], "members": [{"member": "TiN(111), with a full layer of O in the places of the next N, and H on one O in three", "note": "1s of N in C2H8N (which has no bond to the surface), bonded to 2 H and 2 C; counted from free HNMe2's N bonded to H and 2 C; its own record has a doubt; its sort is unchecked against measurements. With a hole in every cell the work function is under 2 eV, so the species probably draws too many electrons.", "r²SCAN": 1.29, "RPBE": 1.07, "PBEsol": 1.12}, {"member": "amorphous SiO₂ with 4.1 OH per nm²", "note": "1s of N in C2H8N (which has no bond to the surface), bonded to 2 H and 2 C; counted from free HNMe2's N bonded to H and 2 C; its sort is unchecked against measurements", "r²SCAN": 2.06, "HSE06": 2.12, "PBEsol": 1.98}], "agreement": {"margin": 0.1, "all methods": {"on_each_member's_sign": {"agree": 2, "disagree": 0}, "on_each_pair's_order": {"agree": 1, "disagree": 0}}, "PBEsol against r²SCAN": {"on_each_member's_sign": {"agree": 2, "disagree": 0}, "on_each_pair's_order": {"agree": 1, "disagree": 0}, "mean_difference": -0.125, "mean_absolute_difference_as_percent_of_the_mean_size": 7.5, "mean_absolute_difference_in_changes_between_members_as_percent_of_their_mean_size": 11.7}}}, {"quantity": "shift from free HNMe2's C bonded to 3 H and N, in eV", "methods_and_checks": ["Plane-wave PAW DFT in VASP 6.6.1, as the difference of total energies with and without a core hole, corrected on a surface for the hole's periodic images. Each functional takes the same structure, which r²SCAN+rVV10 in our DFT code relaxed, mostly from a learned potential's proposal. Each element's binding energies are tied to one measured line, so the functionals' agreement on their size shows little, and it's their changes between members that test them. The runs have a frozen core, and on our test molecules r²SCAN's 2p shifts of Al, Si, P and S were on average 6 to 7% larger than all-electron PySCF's, by up to 0.6 eV, and some metals' were off by as large a share or more. A small shift whose initial- and final-state parts nearly cancel can be off by a larger one. A member with unlike atoms of an element gives the sort that its note names. Unless the quantity names an element, that atom can be of another element from one member to the next, as the one that binds comes first. Outside metals each face has its own zero, its vacuum level, so a change of binding energy between faces includes that of their potentials, and spectra wouldn't show it as it stands. Members can differ in their site and coverage, and their own records have the known errors."], "members": [{"member": "TiN(111), with a full layer of O in the places of the next N, and H on one O in three", "note": "1s of C in C2H8N (which has no bond to the surface), bonded to 3 H and N; counted from free HNMe2's C bonded to 3 H and N; its own record has a doubt; its sort is unchecked against measurements. With a hole in every cell the work function is under 2 eV, so the species probably draws too many electrons.", "r²SCAN": -0.06, "RPBE": -0.37, "PBEsol": -0.2}, {"member": "amorphous SiO₂ with 4.1 OH per nm²", "note": "1s of C in C2H8N (which has no bond to the surface), bonded to 3 H and N; counted from free HNMe2's C bonded to 3 H and N; its sort is unchecked against measurements", "r²SCAN": 0.8, "HSE06": 0.83, "PBEsol": 0.72}], "agreement": {"margin": 0.1, "all methods": {"on_each_member's_sign": {"agree": 1, "disagree": 0, "too_close_to_tell": 1}, "on_each_pair's_order": {"agree": 1, "disagree": 0}}, "PBEsol against r²SCAN": {"on_each_member's_sign": {"agree": 1, "disagree": 0, "too_close_to_tell": 1}, "on_each_pair's_order": {"agree": 1, "disagree": 0}, "mean_difference": -0.11, "mean_absolute_difference_as_percent_of_the_mean_size": 25.6, "mean_absolute_difference_in_changes_between_members_as_percent_of_their_mean_size": 7.0}}}]}